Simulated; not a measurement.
{"formula": "Ca2(O2)F2", "space_group": "C2/m", "property": "band gap under pressure", "method": {"name": "r²SCAN, from cells of slightly less and more volume with the shape and atoms relaxed, at 0 K", "program": "dft", "known_error": "In our tests of r²SCAN on nine mostly stiff crystals without moments, the gap's dE/d ln V was on average 1.0 eV from the measured one and its dE/dP 7 meV per GPa, though a soft crystal's error per GPa can be many times that."}, "notes": ["The remaining notes are on the crystal's structure and ground state.", "The gap in r²SCAN is typically 20 to 30% too narrow, by our tests."], "values": {"gap_slope_with_pressure_meV_per_GPa": 34.6, "gap_slope_with_log_volume_eV": -3.26, "least_direct_gap_slope_with_log_volume_eV": -2.79, "hydrostatic_bulk_modulus_GPa": 94.3}, "structure": {"cell": {"a": 6.399, "b": 3.93, "c": 6.289, "beta": 97.87}, "sites": [["Ca", "4i", 0.2046, 0, 0.254], ["O", "4i", 0.4294, 0, 0.5849], ["F", "4i", 0.1573, 0, 0.8716]], "relaxed_in": "r²SCAN", "starting_structure": "a calculated one from the Open Quantum Materials Database"}, "ground_state": {"method": "r²SCAN", "program": "dft", "energy_above_hull_meV_per_atom": 5, "band_gap_eV": 4.23, "magnetic_order": "none"}, "notes_on_the_results": {"notes": ["With 2% less and more volume (steps of 0.02 in ln V), and the shape and atoms relaxed, the pressure changes by +1.98 and −1.80 GPa, which is a bulk modulus of 94.3 GPa. Each 1% of volume changes a by 0.34%, b by 0.30% and c by 0.37%, and the angles too.", "The r²SCAN gap changes by +65 meV when squeezed and by −65 meV when stretched, so dE/d ln V is −3.26 eV and dE/dP is 34.6 meV per GPa.", "The least direct gap changes by +57 meV when squeezed and by −55 meV when stretched, so its dE/d ln V is −2.79 eV and its dE/dP is 29.6 meV per GPa."]}, "run_times": {"this_property": ["r²SCAN relaxation in a fixed cell, 7 runs (6 atoms, 500 k-points): from 7 s to 11 s (both of those: 4 steps) on 16 vCPUs (AMD EPYC), summing to 59 s.", "r²SCAN single point with band energies, 3 runs (6 atoms, 108 k-points, bands at 80 k-points): 6 to 8 s each on 4 vCPUs (AMD EPYC), summing to 21 s.", "Together these used 17 vCPU-minutes."]}}